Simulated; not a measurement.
{"formula": "K2LiMgCl5", "space_group": "Cmc2_1", "property": "band gap", "method": {"name": "HSE06, without phonons or spin–orbit coupling, but for the values that name the coupling", "program": "dft"}, "values": {"band_gap_eV": 6.31, "gap_type": "direct", "valence_top_at": "Γ", "conduction_bottom_at": "Γ", "least_direct_gap_eV": 6.31, "band_gap_with_spin_orbit_eV": 6.31}, "structure": {"cell": {"a": 3.904, "b": 17.589, "c": 12.666}, "sites": [["K", "4a", 0, 0.1056, 0], ["K", "4a", 0, 0.1309, 0.3714], ["Li", "4a", 0, 0.4406, 0.2355], ["Mg", "4a", 0, 0.2097, 0.6591], ["Cl", "4a", 0, 0.0684, 0.6354], ["Cl", "4a", 0, 0.2825, 0.0272], ["Cl", "4a", 0, 0.307, 0.2935], ["Cl", "4a", 0, 0.3466, 0.6801], ["Cl", "4a", 0, 0.5005, 0.3927]], "relaxed_in": "r²SCAN+rVV10", "starting_structure": "a calculated one from the Alexandria database"}, "ground_state": {"method": "r²SCAN+rVV10", "program": "dft", "energy_above_hull_meV_per_atom": 20, "band_gap_eV": 5.59, "magnetic_order": "none"}, "notes_on_the_results": {"notes": ["Spin–orbit coupling doesn't change the gap in r²SCAN on this structure, and so is taken not to change HSE06's."], "on_the_method": {"known_error": "In our tests on 19 halides to which it gave over 6 eV, HSE06 was 2 eV narrower than the measured gap on average."}}, "run_times": {"this_property": ["HSE06 single point with band energies (18 atoms, 20 k-points, bands at 4 k-points): 23 s on 16 vCPUs (AMD EPYC).", "r²SCAN single point, 2 runs (18 atoms): 12 s (24 k-points) and 26 s (120 k-points) on 4 vCPUs (AMD EPYC).", "r²SCAN single point with band energies (18 atoms, 24 k-points, bands at 48 k-points): 8 s on 16 vCPUs (AMD EPYC).", "r²SCAN single point with band energies (18 atoms, 24 k-points, bands at 4 k-points): 15 s on 4 vCPUs (AMD EPYC).", "r²SCAN+SOC single point with band energies (18 atoms, 24 k-points, with a search for the band edges over many further k-points): 61 s on 16 vCPUs (Intel Xeon).", "Together these used 28 vCPU-minutes.", "Of these, the runs added for a study of the band edges with spin–orbit coupling (methods run: r²SCAN, r²SCAN+SOC) used 22 vCPU-minutes.", "A calculation may also rest on runs that weren't added for it."]}}